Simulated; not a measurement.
{"formula": "ScNbZn4", "space_group": "F-43m", "property": "electric field gradients and quadrupole couplings", "method": {"name": "r²SCAN", "program": "dft", "known_error": "In our tests on 74 crystals, none a known magnet or with a U, 83 quadrupole couplings lay typically 10% from the measured ones, but small ones can be far off, and in four salts with nearly degenerate d orbitals Fe's Mössbauer splittings were mostly 1.6 to 3 times too large."}, "notes": ["The gradients are for atoms at rest. Vzz is the tensor's principal value of largest size. A coupling is the size of eQVzz/h, for the isotope's tabulated quadrupole moment Q (Stone, IAEA, INDC(NDS)-0833, 2021).", "The gradients are those of the magnetic state, whose order, uneven filling of the orbitals or slight distortion can give a site a gradient or an asymmetry that the structure's symmetry forbids. Where it makes a site's atoms differ, the largest is given. An NQR line leaves out the hyperfine field of that order, which would split it.", "The remaining notes are on the crystal's structure and ground state.", "r²SCAN can give a metal moments that are too large, or that the real one lacks, and can choose the wrong order."], "values": {"sites": {"Sc": {"Vzz_1e21_V_per_m2": 0.0}, "Nb": {"Vzz_1e21_V_per_m2": 0.0}, "Zn": {"Vzz_1e21_V_per_m2": 3.18, "asymmetry": 0.0, "Vzz_axis": "along ⟨111⟩", "isotope": "67Zn", "quadrupole_coupling_size_MHz": 9.39, "highest_NQR_line_MHz": 2.82}}}, "structure": {"cell": {"a": 7.234}, "sites": [["Sc", "4a", 0, 0, 0], ["Nb", "4c", 0.25, 0.25, 0.25], ["Zn", "16e", 0.6243, 0.6243, 0.6243]], "relaxed_in": "r²SCAN", "starting_structure": "a calculated one from the Alexandria database"}, "ground_state": {"method": "r²SCAN", "program": "dft", "energy_above_hull_meV_per_atom": 56, "magnetic_order": "ferromagnetic"}, "notes_on_the_results": {"notes": ["Among the atoms of Zn, Vzz lies along 4 different directions."]}, "run_times": {"this_property": ["r²SCAN single point with electric field gradients (6 atoms, 16×16×16 k-mesh, spin-polarised): 29 s on 16 vCPUs (AMD EPYC).", "r²SCAN single point with electric field gradients (6 atoms, 2,000 k-points, spin-polarised): 69 s on 4 vCPUs (Intel Xeon).", "Together these used 12 vCPU-minutes."]}}